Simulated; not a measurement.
{"material": "P6₃/mmc Nb₄AlC₃(0001) on P6₃/mcm Hf₅Si₃(10-10)", "family": "joints between two conductors", "design": {"substrate": "Hf5Si3", "film": "Nb4AlC3", "fit": 1}, "method": "One abrupt interface between two stoichiometric slabs in vacuum, at 0 K, with the film strained to the substrate. Indices are on the axes of each space group's standard setting. Each crystal was relaxed beforehand in r²SCAN+rVV10 in VASP. The learned potential PET-MAD ranked its faces and endings, and with D3 chose the arrangement, and but for magnetic metals and some other magnets set the film's thinning and inner displacements and each slab's far face, which DFT holds as they are. r²SCAN+rVV10 in our DFT code (PAW, 480 eV, dipole correction) relaxed up to 6 Å on each side of the interface, and the same atoms of each slab alone, for up to three pairs of endings. The values are those of the pair with the highest work of separation less the cost of its two cuts, which is the potential's less what the bare slabs gain in DFT.", "check_against_measurements": {"summary": "The works were compared with published values for 30 pairs. The 6 pairs of solid elements, whose values rest on estimated surface energies, were 0.27 J/m² off (root mean square), but the 24 of a metal on a carbide, nitride or boride, mostly measured as liquid drops and then raised by 28% (the median by which the solid metals' calculated surface energies exceed their liquids' measured surface tensions), were 1.3 J/m² too high on average, and their differences hardly beat predicting none (1.15 against 1.26 J/m²). The work functions of 41 faces, nearly all of elements, were 0.31 eV off, and 0.11 eV too low on average. Works between other compounds, and the distance, are unchecked. About a fifth of the library was added after this comparison: most of its magnets, ordered alloys and semimetals, every crystal of over 24 atoms, and those with Pr, Nd or a noble gas.", "properties": {"work of separation": {"bar": "missed, with an error in a change of 1.18 J/m², against a bar of 0.45 and 1.44 for predicting no change", "least_change_taken_as_resolved": "1.45 J/m²"}, "contact potential": {"bar": "missed, with an error in a change of 0.41 eV, against a bar of 0.30 and 0.82 for predicting no change", "least_change_taken_as_resolved": "0.45 eV"}}}, "warnings": ["Nothing tests how far the two crystals would react in time, or whether this interface could be grown. Other faces, endings or oxygen contents can give very different values."], "substrate": {"formula": "Hf5Si3", "space_group": "P6_3/mcm", "lattice_lengths_A": [7.846, 7.846, 5.456], "face": "(10-10)", "cells_in_the_ending": 1, "outer_planes_before_relaxing": "Si₂, Hf₂ at 0.4 Å, Hf₂ at 0.9 Å, Hf₂Si₂ at 2.7 Å", "on_the_relaxed_bare_face": "each element's outermost atom lies at a depth of 0.0 Å for Si and 0.4 Å for Hf", "bare_work_function_eV": 4.52}, "film": {"formula": "Nb4AlC3", "space_group": "P6_3/mmc", "lattice_lengths_A": [3.135, 3.135, 24.262], "face": "(0001)", "cells_in_the_ending": 1, "outer_planes_before_relaxing": "Nb, C at 1.2 Å, Nb at 2.5 Å", "on_the_relaxed_bare_face": "each element's outermost atom lies at a depth of 0.0 Å for Nb, 1.1 Å for C and 9.8 Å for Al", "note": "The lattice lengths are the unstrained crystal's, and the bare levels the strained film's.", "bare_work_function_eV": 4.57}, "fit": "10 cells of Nb₄AlC₃(0001) on 2 of Hf₅Si₃(10-10), with [1-100] along [0001], in 85.6 Å² and 144 atoms; the film is strained by +0.5% and +0.1% in the plane and −0.1% along its normal", "values": {"work_of_separation_J_per_m2": 4.31, "shortest_distance_across_A": 2.64, "contact_potential_eV": 0.05}, "standard_errors": {}, "definitions": {"work_of_separation_J_per_m2": "The energy to part the interface into two relaxed slabs, with the film still strained.", "shortest_distance_across_A": "The shortest distance between an atom of the substrate and one of the film.", "contact_potential_eV": "The film's work function less the substrate's, on the bare faces that join."}, "search": ["the learned potential PET-MAD, with D3's dispersion, relaxed 48 placings of 6 pairs of endings, and has a work of separation of 4.81 J/m² for this one", "Hf₅Si₃ ends, before relaxing and in one cell of its face, in Si₂, Hf₂ at 0.4 Å, Hf₂ at 0.9 Å, Hf₂Si₂ at 2.7 Å", "Nb₄AlC₃ ends, before relaxing and in one cell of its face, in Nb, C at 1.2 Å, Nb at 2.5 Å"], "other_endings": ["in the same DFT with Hf₅Si₃ ending in Hf₂, Hf₂ at 0.5 Å, Si₂ at 0.9 Å, Si₂ at 2.4 Å, which ranks 0.29 J/m² behind: contact potential +0.80 eV and work of separation 4.07 J/m², with a bare work function of 3.77 eV for Hf₅Si₃ and Nb–Hf nearest across (its joined cell's furthest atom, of Si, moved 0.33 Å)", "in the same DFT with Hf₅Si₃ ending in Hf₂Si₂, Hf₂ at 1.7 Å, Hf₂ at 2.3 Å, Si₂ at 2.7 Å, which ranks 0.45 J/m² behind: contact potential +0.76 eV and work of separation 3.92 J/m², with a bare work function of 3.81 eV for Hf₅Si₃ and Nb–Si nearest across (its joined cell's furthest atom, of Si, moved 0.25 Å)"], "bonding": "shortest distance across 2.64 Å (Nb–Si, the film's atom first); contacts within 1.17 times their covalent radii and 0.7 Å of both atoms' shortest: Nb–Si 14.0 per nm² at 2.64–2.83 Å, Nb–Hf 14.0 per nm² at 2.81–3.34 Å", "structure": {"cell_A": [[5.456, 0.0, 0.0], [0.0, 15.692, 0.0], [0.0, 0.0, 38.4]], "symbols": "Si Si Hf Hf Hf Hf Hf Hf Si Si Hf Hf Hf Hf Si Si Si Si Hf Hf Hf Hf Hf Hf Si Si Hf Hf Hf Hf Si Si Si Si Hf Hf Hf Hf Hf Hf Si Si Hf Hf Hf Hf Si Si Si Si Hf Hf Hf Hf Hf Hf Si Si Hf Hf Hf Hf Si Si Al Nb C Nb C Nb C Nb Al Nb C Nb C Nb C Nb Al Nb C Nb C Nb C Nb Al Nb C Nb C Nb C Nb Al Nb C Nb C Nb C Nb Al Nb C Nb C Nb C Nb Al Nb C Nb C Nb C Nb Al Nb C Nb C Nb C Nb Al Nb C Nb C Nb C Nb Al Nb C Nb C Nb C Nb", "substrate_atoms": 64, "positions_from_the_learned_potential_A": [[4.09, 5.48, 7.22], [1.36, 2.38, 7.22], [5.45, 7.85, 7.59], [2.73, 7.85, 7.59], [1.36, 4.94, 8.05], [4.09, 2.92, 8.06], [4.09, 5.89, 9.89], [1.36, 1.96, 9.89], [4.09, 0.88, 9.84], [1.36, 6.97, 9.84], [4.09, 2.94, 11.57], [1.36, 4.91, 11.57], [0.0, 0.0, 12.12], [2.73, 0.0, 12.12], [1.36, 2.39, 12.51], [4.09, 5.45, 12.51], [4.09, 1.53, 14.0], [1.36, 6.31, 14.0], [0.02, 3.92, 14.39], [2.75, 3.93, 14.39], [1.37, 0.98, 14.93], [4.1, 6.87, 14.93], [4.14, 1.93, 16.64], [1.42, 5.91, 16.65], [4.14, 4.83, 16.63], [1.41, 3.02, 16.63], [4.19, 6.84, 18.53], [1.47, 1.02, 18.53], [0.12, 4.09, 18.8], [2.85, 3.76, 18.8], [1.64, 6.28, 19.31], [4.36, 1.58, 19.31], [4.09, 13.32, 7.22], [1.36, 10.22, 7.22], [5.45, 0.0, 7.59], [2.73, 0.01, 7.59], [1.36, 12.78, 8.05], [4.09, 10.76, 8.06], [4.09, 13.74, 9.89], [1.36, 9.8, 9.89], [4.09, 8.73, 9.84], [1.36, 14.81, 9.84], [4.09, 10.78, 11.57], [1.36, 12.76, 11.57], [0.0, 7.85, 12.12], [2.73, 7.85, 12.12], [1.36, 10.24, 12.51], [4.09, 13.3, 12.51], [4.09, 9.38, 14.0], [1.36, 14.16, 14.0], [5.43, 11.77, 14.39], [2.71, 11.77, 14.39], [1.35, 8.82, 14.92], [4.08, 14.72, 14.93], [4.04, 9.78, 16.64], [1.32, 13.76, 16.64], [4.04, 12.68, 16.63], [1.32, 10.86, 16.63], [4.02, 14.68, 18.54], [1.29, 8.87, 18.55], [5.34, 11.63, 18.79], [2.61, 11.92, 18.8], [1.14, 14.12, 19.29], [3.87, 9.42, 19.29], [0.97, 1.58, 31.18], [0.05, 0.01, 28.98], [1.86, 0.01, 27.81], [0.95, 1.58, 26.51], [0.04, 0.01, 25.18], [1.86, 0.01, 23.84], [0.94, 1.54, 22.55], [0.03, 0.0, 21.27], [0.97, 4.72, 31.18], [0.05, 3.15, 28.98], [1.86, 3.15, 27.81], [0.95, 4.72, 26.51], [0.03, 3.14, 25.18], [1.85, 3.15, 23.86], [0.91, 4.7, 22.54], [5.45, 3.06, 21.4], [3.7, 3.15, 31.18], [2.77, 1.58, 28.98], [4.59, 1.58, 27.81], [3.68, 3.15, 26.51], [2.77, 1.58, 25.18], [4.58, 1.57, 23.84], [3.64, 3.16, 22.54], [2.76, 1.58, 21.37], [0.97, 7.85, 31.18], [0.05, 6.29, 28.98], [1.86, 6.28, 27.81], [0.95, 7.85, 26.51], [0.04, 6.28, 25.18], [1.85, 6.29, 23.85], [0.95, 7.85, 22.52], [0.04, 6.28, 21.37], [3.7, 6.29, 31.18], [2.77, 4.72, 28.98], [4.59, 4.71, 27.81], [3.68, 6.28, 26.51], [2.76, 4.71, 25.18], [4.58, 4.71, 23.86], [3.67, 6.31, 22.55], [2.72, 4.8, 21.41], [0.97, 10.99, 31.18], [0.05, 9.42, 28.98], [1.86, 9.42, 27.81], [0.95, 10.99, 26.51], [0.05, 9.42, 25.18], [1.86, 9.41, 23.84], [0.96, 11.01, 22.53], [0.04, 9.44, 21.37], [3.7, 9.42, 31.18], [2.77, 7.85, 28.98], [4.59, 7.85, 27.81], [3.68, 9.42, 26.51], [2.77, 7.85, 25.18], [4.58, 7.85, 23.84], [3.7, 9.4, 22.57], [2.76, 7.85, 21.27], [0.97, 14.13, 31.18], [0.05, 12.56, 28.98], [1.86, 12.56, 27.81], [0.95, 14.13, 26.51], [0.05, 12.56, 25.18], [1.89, 12.55, 23.86], [0.98, 14.15, 22.57], [0.06, 12.64, 21.4], [3.7, 12.56, 31.18], [2.77, 10.99, 28.98], [4.59, 10.99, 27.81], [3.68, 12.56, 26.51], [2.78, 10.98, 25.18], [4.62, 11.0, 23.86], [3.68, 12.54, 22.54], [2.79, 10.91, 21.4], [3.7, 0.01, 31.18], [2.77, 14.13, 28.98], [4.59, 14.13, 27.81], [3.68, 0.01, 26.51], [2.78, 14.13, 25.18], [4.59, 14.14, 23.85], [3.68, 0.0, 22.52], [2.77, 14.11, 21.37]], "relaxed_positions_A": [[4.09, 5.48, 7.22], [1.36, 2.38, 7.22], [5.45, 7.85, 7.59], [2.73, 7.85, 7.59], [1.36, 4.94, 8.05], [4.09, 2.92, 8.06], [4.09, 5.89, 9.89], [1.36, 1.96, 9.89], [4.09, 0.88, 9.84], [1.36, 6.97, 9.84], [4.09, 2.94, 11.57], [1.36, 4.91, 11.57], [0.0, 0.0, 12.12], [2.73, 0.0, 12.12], [1.36, 2.39, 12.51], [4.09, 5.45, 12.51], [4.09, 1.53, 14.0], [1.36, 6.31, 14.0], [0.02, 3.92, 14.41], [2.75, 3.93, 14.41], [1.37, 0.98, 14.93], [4.09, 6.86, 14.93], [4.15, 1.92, 16.65], [1.42, 5.93, 16.65], [4.14, 4.83, 16.65], [1.41, 3.02, 16.65], [4.19, 6.83, 18.55], [1.47, 1.02, 18.55], [0.11, 4.07, 18.82], [2.84, 3.78, 18.82], [1.62, 6.28, 19.31], [4.35, 1.57, 19.31], [4.09, 13.32, 7.22], [1.36, 10.22, 7.22], [5.45, 0.0, 7.59], [2.73, 0.01, 7.59], [1.36, 12.78, 8.05], [4.09, 10.76, 8.06], [4.09, 13.74, 9.89], [1.36, 9.8, 9.89], [4.09, 8.73, 9.84], [1.36, 14.81, 9.84], [4.09, 10.78, 11.57], [1.36, 12.76, 11.57], [0.0, 7.85, 12.12], [2.73, 7.85, 12.12], [1.36, 10.24, 12.51], [4.09, 13.3, 12.51], [4.09, 9.38, 14.0], [1.36, 14.16, 14.0], [5.44, 11.77, 14.4], [2.71, 11.77, 14.4], [1.36, 8.83, 14.92], [4.09, 14.71, 14.92], [4.04, 9.77, 16.65], [1.32, 13.77, 16.65], [4.06, 12.68, 16.64], [1.33, 10.86, 16.64], [4.04, 14.66, 18.53], [1.31, 8.88, 18.53], [5.37, 11.64, 18.8], [2.64, 11.9, 18.8], [1.17, 14.12, 19.3], [3.89, 9.42, 19.3], [0.96, 1.57, 31.21], [0.03, 0.0, 29.01], [1.85, 0.0, 27.84], [0.94, 1.57, 26.54], [0.03, 0.0, 25.22], [1.84, 0.01, 23.87], [0.94, 1.54, 22.59], [0.03, 0.0, 21.35], [0.96, 4.71, 31.21], [0.03, 3.14, 29.01], [1.85, 3.14, 27.84], [0.94, 4.71, 26.54], [0.02, 3.14, 25.22], [1.83, 3.15, 23.87], [0.9, 4.69, 22.59], [5.43, 3.05, 21.44], [3.69, 3.14, 31.21], [2.76, 1.57, 29.01], [4.58, 1.57, 27.84], [3.67, 3.14, 26.54], [2.76, 1.57, 25.22], [4.57, 1.57, 23.88], [3.63, 3.16, 22.59], [2.75, 1.59, 21.41], [0.96, 7.85, 31.21], [0.03, 6.28, 29.01], [1.85, 6.28, 27.84], [0.94, 7.85, 26.54], [0.03, 6.28, 25.22], [1.84, 6.28, 23.88], [0.93, 7.85, 22.57], [0.02, 6.26, 21.41], [3.69, 6.28, 31.21], [2.76, 4.71, 29.01], [4.58, 4.71, 27.84], [3.67, 6.28, 26.54], [2.75, 4.71, 25.22], [4.56, 4.7, 23.87], [3.67, 6.31, 22.59], [2.7, 4.8, 21.44], [0.96, 10.99, 31.21], [0.03, 9.42, 29.01], [1.85, 9.42, 27.84], [0.94, 10.99, 26.54], [0.04, 9.42, 25.22], [1.85, 9.41, 23.88], [0.94, 11.0, 22.57], [0.03, 9.43, 21.41], [3.69, 9.42, 31.21], [2.76, 7.85, 29.01], [4.58, 7.85, 27.84], [3.67, 9.42, 26.54], [2.75, 7.85, 25.22], [4.56, 7.84, 23.87], [3.69, 9.39, 22.62], [2.76, 7.85, 21.35], [0.96, 14.13, 31.21], [0.03, 12.56, 29.01], [1.85, 12.56, 27.84], [0.94, 14.13, 26.54], [0.03, 12.56, 25.22], [1.86, 12.54, 23.87], [0.96, 14.15, 22.62], [0.04, 12.64, 21.43], [3.69, 12.56, 31.21], [2.76, 10.99, 29.01], [4.58, 10.99, 27.84], [3.67, 12.56, 26.54], [2.76, 10.98, 25.22], [4.59, 11.0, 23.87], [3.66, 12.54, 22.57], [2.77, 10.9, 21.43], [3.69, 0.0, 31.21], [2.76, 14.13, 29.01], [4.58, 14.13, 27.84], [3.67, 0.0, 26.54], [2.76, 14.13, 25.22], [4.58, 14.13, 23.88], [3.66, 0.01, 22.57], [2.76, 14.11, 21.41]], "largest_force_eV_per_A": 0.03}, "run_times": ["structure search with the learned potential PET-MAD and D3 (144 atoms): 228 s on 16 vCPUs (Intel Xeon).", "r²SCAN+rVV10 relaxation of a slab in our DFT code, 7 runs (64 to 144 atoms): 98 to 1,412 s each on 16 vCPUs (Intel Xeon).", "r²SCAN+rVV10 single point of a slab in our DFT code, 7 runs (64 to 144 atoms): 49 to 819 s each on 16 vCPUs (Intel Xeon)."]}